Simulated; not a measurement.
{"formula": "RhPdZn6", "space_group": "P4/mmm", "property": "electric field gradients and quadrupole couplings", "method": {"name": "r²SCAN", "program": "dft", "known_error": "In our tests on 74 crystals, 83 quadrupole couplings of various elements lay typically 10% from the measured ones, and within 25% four times in five, though small ones can be far off."}, "notes": ["The gradients are for atoms at rest. Vzz is the tensor's principal value of largest size. A coupling is the size of eQVzz/h, for the isotope's tabulated quadrupole moment Q (Stone, IAEA, INDC(NDS)-0833, 2021). A site's number counts its element's sites in the structure's order."], "caution": "Some of these results are doubtful; see the notes after them.", "structure": {"cell": {"a": 3.783, "c": 7.635}, "sites": [["Rh", "1a", 0, 0, 0], ["Pd", "1b", 0, 0, 0.5], ["Zn", "1c", 0.5, 0.5, 0], ["Zn", "1d", 0.5, 0.5, 0.5], ["Zn", "4i", 0, 0.5, 0.2465]], "relaxed_in": "r²SCAN", "starting_structure": "a calculated one from the Alexandria database"}, "values": {"sites": {"Rh": {"Vzz_1e21_V_per_m2": 0.01}, "Pd": {"Vzz_1e21_V_per_m2": null}, "Zn1": {"Vzz_1e21_V_per_m2": 4.14, "asymmetry": 0.0, "Vzz_axis": "along c", "isotope": "67Zn", "quadrupole_coupling_size_MHz": 12.2, "highest_NQR_line_MHz": 3.66}, "Zn2": {"Vzz_1e21_V_per_m2": 1.33, "asymmetry": 0.0, "Vzz_axis": "along c", "isotope": "67Zn", "quadrupole_coupling_size_MHz": 3.92, "highest_NQR_line_MHz": 1.18}, "Zn3": {"Vzz_1e21_V_per_m2": 2.95, "asymmetry": 0.06, "Vzz_axis": "at right angles to c", "isotope": "67Zn", "quadrupole_coupling_size_MHz": 8.71, "highest_NQR_line_MHz": 2.61}}}, "ground_state": {"method": "r²SCAN", "program": "dft", "energy_above_hull_meV_per_atom": 28, "magnetic_order": "none"}, "notes_on_the_results": {"notes": ["In 10²¹ V/m², Vzz comes out as −0.06 (asymmetry 0.00) at Pd. That isn't given as a value, since it changes much with the k-points.", "At Rh, a coarser mesh of k-points may change the gradient by up to a quarter, or by 0.04 × 10²¹ V/m² where it is small.", "At Rh the asymmetry comes out as 0.00. Only Vzz is given as a value, and it shows only that the gradient is near zero, since in a metal so small a one may be mostly the k-mesh's noise."]}, "run_times": {"this_property": ["r²SCAN single point with electric field gradients (8 atoms, 3,584 k-points): 16 s on 16 vCPUs (AMD EPYC).", "r²SCAN single point with electric field gradients (8 atoms, 1,690 k-points): 26 s on 4 vCPUs (AMD EPYC).", "Together these used 6.0 vCPU-minutes."]}}